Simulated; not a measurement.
{"formula": "La2Y2Au3", "space_group": "I2_13", "property": "Mössbauer parameters", "of": {"nucleus": "197Au"}, "method": {"name": "r²SCAN", "program": "dft", "known_error": "Those of linear gold(I) were 11 to 38% too small, and those of square-planar gold(III) up to 1.9 mm/s off, most of all where the measured one is near zero."}, "notes": ["Spin–orbit coupling is left out, which can move the gradients at and beside Au. In our tests it moved some heavy elements' by next to nothing, and Bi's in Bi₂Se₃ by over half.", "The line was fitted to shifts from −1.47 to +2.45 mm/s, so one outside that range may be further off."], "values": {"sites": {"Au": {"isomer_shift_mm_per_s": null, "quadrupole_splitting_mm_per_s": 2.32, "Vzz_1e21_V_per_m2": 21.8, "asymmetry": 0.11, "Vzz_axis": "along ⟨100⟩"}}}, "structure": {"cell": {"a": 9.116}, "sites": [["La", "8a", 0.0714, 0.0714, 0.0714], ["Y", "8a", 0.3176, 0.3176, 0.3176], ["Au", "12b", 0.3929, 0, 0.25]], "relaxed_in": "r²SCAN", "starting_structure": "a calculated one from the Alexandria database"}, "ground_state": {"method": "r²SCAN", "program": "dft", "energy_above_hull_meV_per_atom": 87, "magnetic_order": "none"}, "notes_on_the_results": {"notes": ["The parameters are for atoms at rest. Velocities are for the γ ray of 77.3 keV. The splitting has the sign of eQVzz, for the ground level's tabulated quadrupole moment Q of +547 mb (Stone, IAEA, INDC(NDS)-0833, 2021).", "At Au the isomer shift comes out as +7.32 mm/s.", "By Löwdin's projections in the DFT code, Au's d orbitals hold 9.56 electrons, and dxy + dx²−y² − (dxz + dyz)/2 − dz² is +0.01, with z along the axis of Vzz. These counts move charge from anions to cations, so they compare only between sites with like neighbours, and to about 0.03 electron. A positive imbalance makes Vzz more positive, but uneven p orbitals, which aren't counted, often outweigh it.", "The isomer shift is against a source in Pt, from the density at the nucleus by a straight line that is fitted to the measured shifts of 12 sites. It misses those by nearly a fifth of their range, so the shift isn't given as a value."]}, "run_times": {"this_property": ["r²SCAN single point with electric field gradients (14 atoms, 8×8×8 k-mesh): 1.9 min on 4 vCPUs (Intel Xeon).", "r²SCAN single point with electric field gradients on a coarser k-mesh as a check (14 atoms, 256 k-points): 42 s on 4 vCPUs (Intel Xeon).", "r²SCAN single point (14 atoms, 256 k-points): 64 s on 4 vCPUs (Intel Xeon).", "Together these used 15 vCPU-minutes."]}}